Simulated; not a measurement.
{"formula": "Ag5Au7", "space_group": "C2/m", "property": "Mössbauer parameters", "of": {"nucleus": "197Au"}, "method": {"name": "r²SCAN", "program": "dft", "known_error": "Those of linear gold(I) were 11 to 38% too small, and those of square-planar gold(III) up to 1.9 mm/s off, most of all where the measured one is near zero."}, "notes": ["Spin–orbit coupling is left out, which can move the gradients at and beside Au. In our tests it moved some heavy elements' by next to nothing, and Bi's in Bi₂Se₃ by over half.", "Where the asymmetry is near 1, the signs and Vzz's axis say little."], "caution": "Some of these results are doubtful; see the notes after them.", "values": {"sites": {"Au1": {"isomer_shift_mm_per_s": null, "quadrupole_splitting_mm_per_s": -0.62, "Vzz_1e21_V_per_m2": -5.13, "asymmetry": 0.96, "Vzz_axis": "along c"}, "Au2": {"isomer_shift_mm_per_s": null, "quadrupole_splitting_mm_per_s": 0.4, "Vzz_1e21_V_per_m2": 3.76, "asymmetry": 0.07, "Vzz_axis": "at 22° to its shortest bond (to Ag)"}, "Au3": {"isomer_shift_mm_per_s": null, "quadrupole_splitting_mm_per_s": -0.18, "Vzz_1e21_V_per_m2": -1.53, "asymmetry": 0.9, "Vzz_axis": "at 42° to its shortest bond (to Au)"}, "Au4": {"isomer_shift_mm_per_s": null, "quadrupole_splitting_mm_per_s": -0.48, "Vzz_1e21_V_per_m2": -4.21, "asymmetry": 0.71, "Vzz_axis": "at 16° to its shortest bond (to Au)"}}}, "structure": {"cell": {"a": 12.418, "b": 4.132, "c": 9.113, "beta": 116.69}, "sites": [["Ag", "2a", 0, 0, 0], ["Ag", "4i", 0.1673, 0, 0.5006], ["Ag", "4i", 0.2497, 0, 0.2493], ["Au", "2d", 0, 0.5, 0.5], ["Au", "4i", 0.0838, 0, 0.7501], ["Au", "4i", 0.334, 0, 0.9983], ["Au", "4i", 0.4156, 0, 0.7477]], "relaxed_in": "r²SCAN", "starting_structure": "a calculated one from the Alexandria database"}, "ground_state": {"method": "r²SCAN", "program": "dft", "energy_above_hull_meV_per_atom": 7, "magnetic_order": "none"}, "notes_on_the_results": {"notes": ["The parameters are for atoms at rest. Velocities are for the γ ray of 77.3 keV. The splitting has the sign of eQVzz, for the ground level's tabulated quadrupole moment Q of +547 mb (Stone, IAEA, INDC(NDS)-0833, 2021). A site's number counts its element's sites in the structure's order.", "At Au1 the isomer shift comes out as +0.35 mm/s.", "At Au2 the isomer shift comes out as +0.15 mm/s.", "At Au2, a coarser mesh of k-points changes the quadrupole splitting by 0.04 mm/s.", "At Au3 the isomer shift comes out as +0.07 mm/s.", "At Au3, a coarser mesh of k-points changes the quadrupole splitting by 0.03 mm/s.", "At Au4 the isomer shift comes out as +0.44 mm/s.", "By Löwdin's projections in the DFT code, Au1's d orbitals hold 9.79 electrons, and dxy + dx²−y² − (dxz + dyz)/2 − dz² is +0.02, with z along the axis of Vzz; Au2's d orbitals hold 9.79 electrons, and dxy + dx²−y² − (dxz + dyz)/2 − dz² is −0.01, with z along the axis of Vzz; Au4's d orbitals hold 9.80 electrons, and dxy + dx²−y² − (dxz + dyz)/2 − dz² is +0.01, with z along the axis of Vzz. These counts move charge from anions to cations, so they compare only between sites with like neighbours, and to about 0.03 electron. A positive imbalance makes Vzz more positive, but uneven p orbitals, which aren't counted, often outweigh it.", "The isomer shift is against a source in Pt, from the density at the nucleus by a straight line that is fitted to the measured shifts of 12 sites. It misses those by nearly a fifth of their range, so the shift isn't given as a value."]}, "run_times": {"this_property": ["r²SCAN single point with electric field gradients (12 atoms, 972 k-points): 44 s on 16 vCPUs (Intel Xeon).", "r²SCAN single point with electric field gradients on a coarser k-mesh as a check (12 atoms, 432 k-points): 40 s on 4 vCPUs (Intel Xeon).", "r²SCAN single point (12 atoms, 480 k-points): 37 s on 16 vCPUs (Intel Xeon).", "Together these used 24 vCPU-minutes."]}}